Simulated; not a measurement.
{"formula": "YNi3Zn9", "space_group": "C2/m", "property": "Bader charges", "method": {"name": "r²SCAN, with Bader's analysis of the density", "program": "our DFT code", "known_error": "In our tests on over 100 crystals, our DFT code's and VASP's mean charges of an element differed by 0.01 e in the median, and by about 0.3 e at most, in perchlorates, where our DFT code's match a calculation with all the electrons."}, "notes": ["Sites are numbered by element in the order of the structure's list, and are given only where an element's atoms differ by 0.05 e or more.", "A Bader charge is not an oxidation state: in a salt it's usually smaller, and in an alloy it also counts how the atoms share the space.", "Our own script averages the atoms' charges, and gives any maximum of the density on a bond between two like atoms of a non-metal or metalloid to those atoms.", "Electrons between the atoms, as in an electride, count as an atom's unless the density has a maximum there."], "structure": {"cell": {"a": 4.942, "b": 12.181, "c": 6.514, "beta": 111.42}, "sites": [["Y", "2a", 0, 0, 0], ["Ni", "2c", 0, 0, 0.5], ["Ni", "4e", 0.25, 0.25, 0], ["Zn", "2d", 0, 0.5, 0.5], ["Zn", "8j", 0.1108, 0.3869, 0.2179], ["Zn", "8j", 0.1537, 0.1765, 0.3397]], "relaxed_in": "r²SCAN", "starting_structure": "a calculated one from the Alexandria database"}, "values": {"mean_charges_e": {"Y": 1.68, "Ni": -0.45, "Zn": -0.04}, "charges_of_unlike_sites_e": {"Ni1": -0.5, "Ni2": -0.43, "Zn1": -0.12, "Zn2": -0.07, "Zn3": 0.02}, "mean_basin_volumes_Å3": {"Y": 15.1, "Ni": 13.5, "Zn": 14.1}}, "ground_state": {"method": "r²SCAN", "program": "our DFT code", "energy_above_hull_meV_per_atom": 26, "magnetic_order": "none"}, "run_times": {"this_property": ["Our DFT code, r²SCAN single point with Bader charges (13 atoms, 480 k-points): 28 s on 16 vCPUs (AMD EPYC)."]}}